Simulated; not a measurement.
{"material": "amorphous Ge₂₈Sb₇Si₆Te₅₉", "family": "selector and phase-change alloys", "design": {"base": "Te", "second": "Ge", "second_percent": 28, "third": "Sb", "third_percent": 7, "fourth": "Si", "fourth_percent": 6}, "nominal_atomic_percent": {"Ge": 28.0, "Sb": 7.0, "Si": 6.0, "Te": 59.0}, "method": "One cell of this glass, which learned potentials quenched from the melt and DFT then relaxed. One cell's values scatter about the glass's. The melts were cooled under a load, which was chosen to bring six trial glasses near their measured densities. So fast a quench leaves more disorder than a real glass has, and the composition may really crystallise or unmix. VASP then calculated the cells in r²SCAN+rVV10 at one k-point, without spin. A cell counts as relaxed if no force is over 0.15 eV/Å. A learned potential proposes how the ions follow a strain or a field, and directions in which it slides are pinned. That can leave one cell's modulus a fifth too high. The moduli are Voigt's averages, an upper bound. Neighbours are counted within 0.4 Å of the sum of their covalent radii but not across four-membered rings, and their means are over the atoms. The mean bond length averages each kind of bond's median. The formation energy is from the elements' crystals and molecules, whose runs had their own cutoff and k-meshes, with no correction. The electrons' responses are plain r²SCAN's. The spectrum is of independent electrons on a finer mesh, with the empty bands raised by HSE06's shift. Tauc's line is fitted where α is 100,000 to 400,000 per cm. The index is at 1550 nm, from that spectrum alone. The index leaves out the defects' absorption, below the Tauc gap or under 0.25 eV in r²SCAN. A nearly gapless cell's index can be a fifth from the others'.", "check_against_measurements": {"summary": "Against measurements on chalcogenide films and glasses, this method's mean error, and its root-mean-square error in a change, were: density 3% low and 4% (32 cases, and 1 with no value); Young's modulus 14% low and 20% (32 cases); index 7% high and 11% (18 cases); dielectric constant κ 4% high and 24% (8 cases, and 2 with no value); Tauc gap 22% low and 29% (27 cases). Over amorphous materials of all sorts, they were 1% high and 2% for 50 bond lengths, and 1% high and 13% for 53 coordination numbers. Between like materials the Tauc gap did no better than predicting no change. There were too few cases to judge dielectric constant κ. No formation energy or thermal conductivity was compared.", "properties": {"density": {"bar": "met", "least_change_taken_as_resolved": "10%"}, "Young's modulus": {"bar": "missed, with an error in a change of 20%, against a bar of 13% and 44% for predicting no change", "least_change_taken_as_resolved": "22%"}, "refractive index": {"bar": "missed, with an error in a change of 11%, against a bar of 3.5% and 22% for predicting no change", "least_change_taken_as_resolved": "13%"}, "mean bond length": {"bar": "missed, with an error in a change of 2.7% among films, against a bar of 2% and 22% for predicting no change", "least_change_taken_as_resolved": "4%"}, "mean coordination number": {"bar": "missed, with an error in a change of 13% (15% among films), against a bar of 10% and 69% for predicting no change", "least_change_taken_as_resolved": "17%"}}, "failed": {"Tauc gap, between like materials": "an error in a change of 29%, against a bar of 9% and 24% for predicting no change"}}, "atoms_in_the_cell": {"Ge": 27, "Sb": 6, "Si": 6, "Te": 57}, "density_g_per_cm3": 5.31, "youngs_modulus_gpa": 22.831, "mean_coordination": 2.792, "mean_bond_length_angstrom": 2.709, "formation_energy_ev_per_atom": 0.045, "static_dielectric_constant": 24.908, "refractive_index": 4.436, "tauc_gap_ev": 0.529, "bulk_modulus_gpa": 17.01, "shear_modulus_gpa": 8.944, "electronic_dielectric_constant": 14.918, "hse06_gap_between_levels_at_gamma_ev": 0.774, "failures": [], "structure_from_the_learned_potential": {"cubic_cell_side_angstrom": 14.56, "positions_angstrom": {"Ge": [[10.256, 0.366, 11.204], [10.613, 8.63, 1.814], [13.975, 3.731, 7.07], [13.033, 2.781, 3.668], [5.257, 3.84, 12.212], [11.46, 1.915, 0.059], [3.65, 13.601, 13.811], [2.169, 9.211, 11.187], [6.996, 6.35, 3.614], [8.143, 0.079, 5.255], [2.892, 7.705, 3.869], [1.586, 12.108, 13.068], [13.49, 0.598, 8.843], [6.822, 4.131, 7.201], [3.601, 10.972, 1.942], [1.78, 12.817, 9.031], [6.15, 9.794, 11.478], [3.538, 4.617, 4.365], [2.608, 2.07, 7.411], [6.378, 1.587, 12.612], [6.508, 1.826, 6.234], [11.134, 6.258, 13.303], [6.887, 2.419, 2.238], [0.014, 8.033, 13.808], [9.587, 4.606, 1.695], [13.498, 10.704, 6.913], [5.882, 13.711, 1.77]], "Sb": [[9.211, 4.842, 10.187], [6.63, 10.368, 4.446], [11.518, 12.44, 14.337], [1.8, 4.992, 10.152], [3.514, 6.335, 0.249], [13.702, 6.244, 10.151]], "Si": [[14.217, 14.206, 1.339], [8.874, 11.713, 12.089], [2.617, 10.605, 6.059], [10.65, 9.03, 5.363], [10.443, 11.239, 4.647], [6.963, 6.147, 10.399]], "Te": [[11.874, 8.813, 14.092], [10.416, 1.301, 5.874], [4.488, 1.146, 0.826], [8.573, 3.947, 4.018], [1.369, 0.224, 3.02], [2.468, 13.108, 6.525], [5.091, 4.711, 2.047], [2.82, 4.028, 13.214], [4.704, 12.71, 3.855], [4.36, 0.102, 11.488], [3.475, 11.269, 10.248], [2.766, 9.704, 13.713], [11.207, 11.436, 11.231], [5.676, 11.968, 14.408], [8.39, 2.935, 0.063], [1.257, 6.529, 1.928], [13.769, 5.464, 12.844], [12.218, 7.946, 3.693], [7.13, 8.375, 9.375], [1.836, 4.771, 7.206], [8.322, 8.115, 5.564], [8.582, 12.092, 6.199], [4.898, 9.724, 6.616], [1.608, 0.517, 10.359], [8.664, 6.996, 1.177], [5.37, 5.947, 5.988], [11.007, 2.843, 12.112], [5.989, 0.439, 8.386], [11.836, 14.205, 2.181], [9.471, 10.979, 2.292], [5.243, 4.431, 9.491], [14.152, 9.221, 11.243], [10.545, 7.238, 10.877], [4.13, 1.961, 5.03], [12.823, 3.501, 9.377], [12.183, 4.235, 1.429], [0.05, 11.811, 0.759], [12.92, 13.873, 12.328], [1.052, 2.997, 2.664], [12.762, 12.239, 4.784], [5.035, 8.657, 2.394], [14.233, 1.33, 13.992], [12.716, 4.959, 5.223], [6.474, 6.105, 12.871], [7.199, 12.024, 10.305], [8.255, 9.628, 13.309], [7.797, 1.709, 10.191], [3.412, 7.275, 10.008], [11.587, 9.067, 7.68], [8.308, 14.455, 2.581], [0.052, 1.25, 6.405], [9.002, 13.804, 13.587], [13.793, 12.305, 9.023], [10.912, 14.384, 8.191], [1.052, 9.179, 7.423], [9.263, 5.012, 7.398], [1.576, 10.137, 3.805]]}}, "structure_relaxed_by_dft": {"cubic_cell_side_angstrom": 14.688, "positions_angstrom": {"Ge": [[10.481, 0.038, 11.307], [10.885, 8.738, 1.751], [14.148, 3.953, 7.067], [12.975, 2.771, 3.645], [5.485, 3.814, 12.323], [11.579, 1.809, 14.615], [3.672, 13.968, 14.03], [2.19, 9.44, 11.32], [7.08, 6.362, 3.567], [7.998, 14.549, 5.582], [3.091, 7.865, 3.714], [1.549, 12.434, 13.369], [13.592, 0.983, 8.571], [6.863, 4.36, 7.268], [3.773, 11.174, 1.899], [1.394, 12.794, 9.015], [6.065, 9.981, 11.507], [3.544, 4.748, 4.316], [2.63, 2.301, 7.451], [6.504, 1.411, 12.548], [6.626, 2.063, 6.216], [11.395, 6.351, 13.511], [7.126, 2.456, 2.368], [0.342, 7.734, 13.935], [9.772, 4.691, 1.672], [13.565, 10.466, 6.983], [5.977, 13.921, 1.924]], "Sb": [[9.342, 4.978, 10.317], [6.734, 10.462, 4.524], [11.481, 12.495, 0.086], [1.94, 5.149, 10.259], [3.684, 6.358, 0.107], [13.968, 6.33, 10.364]], "Si": [[14.307, 14.378, 1.356], [8.82, 11.828, 12.269], [2.618, 10.659, 6.071], [10.752, 8.845, 5.327], [10.645, 11.103, 4.74], [7.113, 6.349, 10.523]], "Te": [[12.406, 8.853, 14.272], [10.026, 1.432, 6.511], [4.615, 1.262, 0.993], [8.778, 4.04, 4.034], [1.369, 0.314, 3.0], [2.143, 13.129, 6.536], [5.12, 4.725, 2.02], [2.977, 4.024, 13.304], [4.702, 12.821, 3.909], [4.147, 0.457, 11.7], [3.318, 11.6, 10.354], [2.576, 9.932, 13.885], [11.105, 11.31, 11.362], [5.731, 12.305, 14.575], [8.478, 3.075, 0.104], [1.375, 6.675, 1.813], [13.927, 5.259, 12.943], [12.33, 7.791, 3.648], [7.257, 8.593, 9.49], [1.866, 5.062, 7.261], [8.343, 8.111, 5.532], [8.908, 11.96, 6.357], [4.936, 9.928, 6.728], [0.939, 0.438, 10.159], [8.911, 7.123, 1.125], [5.405, 6.099, 5.875], [11.136, 2.586, 12.058], [5.899, 0.701, 8.396], [11.957, 14.353, 2.308], [9.571, 10.997, 2.407], [5.395, 4.676, 9.562], [14.309, 9.054, 11.235], [10.683, 7.353, 11.151], [4.096, 2.149, 5.117], [12.893, 3.433, 9.334], [12.337, 4.2, 1.348], [0.068, 11.964, 0.927], [12.845, 13.506, 12.418], [0.908, 3.055, 2.882], [13.0, 12.028, 4.859], [5.28, 8.862, 2.298], [14.248, 1.134, 13.951], [12.718, 4.988, 5.233], [6.639, 6.156, 13.018], [7.134, 12.296, 10.51], [8.084, 9.747, 13.422], [7.829, 1.642, 10.166], [3.524, 7.466, 10.292], [11.708, 8.73, 7.643], [8.381, 14.64, 2.794], [0.113, 1.526, 6.245], [9.115, 13.901, 13.788], [13.616, 11.973, 9.144], [11.418, 14.213, 8.122], [1.098, 9.104, 7.386], [9.278, 5.375, 7.542], [1.719, 10.218, 3.741]]}}, "run_times": ["melt and quench on a learned NEP in LAMMPS, and an anneal on PET-MAD-S 1.6, 6 runs (96 to 102 atoms): 1,219 to 1,561 s each on 4 vCPUs (AMD EPYC).", "r²SCAN+rVV10 relaxation in VASP, 6 runs (96 to 102 atoms): 454 to 2,130 s each on 16 vCPUs (AMD EPYC).", "r²SCAN response to a field in VASP, 2 runs (96 to 102 atoms): 1,771 to 4,365 s each on 16 vCPUs (AMD EPYC).", "r²SCAN+rVV10 force constants in VASP, 2 runs (96 to 102 atoms): 554 to 628 s each on 16 vCPUs (AMD EPYC, Intel Xeon).", "r²SCAN+rVV10 elastic constants in VASP, 6 runs (96 to 102 atoms): 783 to 1,331 s each on 16 vCPUs (AMD EPYC, Intel Xeon).", "HSE06 levels in VASP, 4 runs (96 to 102 atoms): 154 to 208 s each on 16 vCPUs (AMD EPYC, Intel Xeon).", "r²SCAN optical spectrum in VASP, 4 runs (96 to 102 atoms): 586 to 1,001 s each on 16 vCPUs (AMD EPYC).", "r²SCAN response to a field in VASP, with no result, 2 runs: 108 to 111 s each on 16 vCPUs (AMD EPYC)."]}